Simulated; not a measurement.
{"formula": "SmAsS", "space_group": "Pnma", "property": "surface energy and work function", "of": {"face": "(1 0 0)", "termination": "S, with Sm at 0.72 Å beneath it as cut"}, "method": {"name": "r²SCAN on a slab", "program": "our DFT code", "known_error": "In our r²SCAN tests, work functions were 0.2 eV too low on average and up to 0.7 (37 faces of 16 crystals), and five elements' mean surface energies within 21% of measurement; compounds' are untested."}, "notes": ["The surface stress is rough: in our test on one face of a metal, it went from 0.8 to 1.9 N/m with the mesh and the thickness.", "The cut breaks 13.2 Sm–S (2.90 Å) bonds per nm², for the two new faces together.", "The slab is bare and stoichiometric. A learned potential (PET-OMat) chose its cut and starting positions, from which r²SCAN relaxed it. A reconstruction may have been missed, and no other thickness was tried.", "The remaining notes are on the crystal's structure and ground state.", "Sm is calculated as trivalent, with its 4f electrons held in the core, so their moment and levels are left out. Its PAW file is pslibrary's, regenerated with an added f projector that was set by agreement with VASP.", "Sm's empty 4f level may really lie below the conduction band, and narrow the gap."], "caution": "Some of these results are doubtful; see the notes after them.", "values": {"surface_energy_J_per_m2": 0.56, "work_function_eV": null, "tensile_surface_stress_averaged_over_directions_N_per_m": 2.5, "outer_atoms_move_out_from_slab_middle_A": {"S": 0.07}}, "structure": {"cell": {"a": 17.316, "b": 3.872, "c": 3.919}, "sites": [["Sm", "4c", 0.1454, 0.25, 0.2666], ["As", "4c", 0.0016, 0.25, 0.7886], ["S", "4c", 0.3132, 0.25, 0.2641]], "relaxed_in": "r²SCAN", "starting_structure": "a measured one from the Crystallography Open Database", "slab": {"atoms": 12, "thickness_A": 17.3, "surface_cell": {"a": 3.87, "b": 3.92, "gamma": 90.0}}}, "ground_state": {"method": "r²SCAN", "program": "our DFT code", "energy_above_hull_meV_per_atom": 0, "magnetic_order_without_4f_moments": "none"}, "notes_on_the_results": {"notes": ["The crystal has next to no gap, but the slab has one of 0.43 eV, and its Fermi level is taken at the middle of that. So its levels are unreliable, and aren't given as values.", "The remaining notes are on the crystal's structure and ground state.", "The ground state's bands, in r²SCAN, touch or overlap only slightly, and that functional can close a real gap."]}, "run_times": {"this_property": ["The learned potential PET-OMat, first guess at the structure, which DFT may not use (12 atoms): 10 s on 4 vCPUs (AMD EPYC).", "The learned potential PET-OMat, screening and relaxations of candidate slabs, 3 runs (at most 128 atoms): from 37 s (1 face) to 3.6 min (12 faces) on 16 vCPUs, summing to 5.0 min.", "Our DFT code, r²SCAN relaxation in a fixed cell, 4 runs (cell with vacuum): from 20 s (12 atoms, 100 k-points, 5 steps) to 82 s (36 atoms, 30 k-points, 6 steps) on 16 vCPUs, summing to 3.5 min.", "Our DFT code, r²SCAN single point, 7 runs: from 16 s (12 atoms, 196 k-points, cell with vacuum) to 73 s (36 atoms, 56 k-points, cell with vacuum) on 16 vCPUs (AMD EPYC), summing to 4.2 min.", "Our DFT code, r²SCAN single point with band energies, 4 runs (cell with vacuum): from 29 s (12 atoms, 196 k-points, bands at 39 k-points) to 95 s (36 atoms, 56 k-points, bands at 21 k-points) on 16 vCPUs (AMD EPYC), summing to 4.2 min.", "Together these used 4.5 vCPU-hours.", "These runs were for 4 cuts of its faces together."]}}